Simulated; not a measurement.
{"formula": "Cs3RhF7", "space_group": "P4/mbm", "property": "effective masses", "method": {"name": "r²SCAN without spin–orbit coupling or phonons, as the bare bands' conductivity masses, averaged over each edge's carriers at 300 K", "program": "The DFT code and BoltzTraP2 26.3.1"}, "notes": ["A carrier's mass is the harmonic mean over directions.", "The distance to the next band is the least at one k-point, among the states within 0.1 eV of the edge.", "A density-of-states mass is that of one band with both spins which would hold as many carriers.", "The moments are held in their order, which a real crystal may have lost at 300 K. Another order, even of nearly the same energy, can halve or double a heavy mass.", "Values are capped at 50 mₑ. A heavier mass is only rough, and the interpolation's noise can make it far too light.", "The remaining notes are on the crystal's structure and ground state.", "r²SCAN can choose the wrong magnetic order, or give one to a crystal that really has none."], "caution": "Some of these results are doubtful; see the notes after them.", "values": {"electron_mass_mₑ": 38, "electron_masses_by_direction_mₑ": {"in the ab plane": 29, "along c": "over 50"}, "electron_density_of_states_mass_mₑ": 9.5, "effective_density_of_conduction_states_at_300_K_per_cm3": 7.4e+20, "conduction_bottom_at": "Z", "distance_to_the_next_conduction_band_of_its_spin_eV": 0.0, "distance_to_the_conduction_bottom_of_the_other_spin_eV": 2.42, "hole_mass_mₑ": "over 50", "hole_masses_by_direction_mₑ": {"in the ab plane": "over 50", "along c": 27}, "hole_density_of_states_mass_mₑ": 17, "effective_density_of_valence_states_at_300_K_per_cm3": 1.7e+21, "valence_top_at": "Z", "distance_to_the_next_valence_band_of_its_spin_eV": 0.0, "distance_to_the_valence_top_of_the_other_spin_eV": 0.25}, "structure": {"cell": {"a": 8.408, "c": 6.33}, "sites": [["Cs", "2a", 0, 0, 0], ["Cs", "4h", 0.188, 0.688, 0.5], ["Rh", "2d", 0, 0.5, 0], ["F", "2b", 0, 0, 0.5], ["F", "4g", 0.1599, 0.6599, 0], ["F", "8k", 0.386, 0.886, 0.2166]], "relaxed_in": "r²SCAN", "starting_structure": "a calculated one from the Alexandria database"}, "ground_state": {"method": "r²SCAN", "program": "dft", "energy_above_hull_meV_per_atom": 0, "magnetic_order": "ferromagnetic", "kind_of_order_is_decided_in_this_method": false}, "notes_on_the_results": {"notes": ["Electrons, whose edge lies at Z: 29.2 mₑ in the ab plane and 100 along c, with a harmonic mean of 38.4. Their density-of-states mass, that of one band with both spins which would hold as many carriers as all their valleys do, is 9.51 mₑ. At the edge's own wavevector, the next band of its spin lies 0.04 eV higher. Among the states within 0.1 eV of the edge, that vertical distance falls to zero. The other spin's edge lies about 2.42 eV higher.", "Holes, whose edge lies at Z: 120 mₑ in the ab plane and 26.9 along c, with a harmonic mean of 56. Their density-of-states mass, that of one band with both spins which would hold as many carriers as all their valleys do, is 16.9 mₑ. At the edge's own wavevector, the next band of its spin lies 0.07 eV lower. Among the states within 0.1 eV of the edge, that vertical distance falls to zero. The other spin's edge lies about 0.25 eV lower.", "The gap of these bands, 0.45 eV, is well under HSE06's, 2.14, so their edges may be other states than the real ones, or have other shapes.", "A check of the slopes at some points suggests that the interpolation makes the holes about 8% too heavy.", "The remaining notes are on the crystal's structure and ground state.", "The magnetic order is undecided, since the lowest states are too close to rank with confidence.", "Without a U, the gap in r²SCAN of a compound with moments on an open d shell can be several times too narrow.", "The ground state leaves out spin–orbit coupling, which is strong on Rh, and can change or remove the moments, and with them the order and any gap."], "on_the_method": {"known_error": "We have no test on magnets or on bands as narrow as its electrons' and holes', whose masses depend strongly on the functional, and whose real carriers often hop as small polarons."}}, "run_times": {"this_property": ["r²SCAN single point with band energies, 4 runs (22 atoms, 96 k-points, spin-polarised): from 30 s (bands at 24 k-points) to 2.8 min (bands at 320 k-points) on 16 vCPUs, summing to 4.9 min.", "BoltzTraP2, band interpolation and Boltzmann transport (22 atoms, 22 bands, 85 irreducible k-points): 5 s on 4 vCPUs (AMD EPYC).", "Together these used 79 vCPU-minutes."]}}